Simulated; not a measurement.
{"formula": "Bi(SO4)(OH)", "space_group": "P2_1/c", "property": "relaxed structure and formation energy", "method": {"name": "r²SCAN", "program": "dft", "known_error": "On oxides and halides in our tests, it missed measured formation enthalpies by 0.07 eV per atom and volumes by 1% on average. Its competing phases and elements may have used any of our builds. Put on one zero, their energies agreed within 0.13 meV per atom in nine of ten, but about one magnetic run in fifty ended in another state."}, "notes": ["A learned potential took the relaxation's first steps, and DFT finished it. No distortion of lower symmetry was looked for, except any that an order of spins or orbitals brings, so the crystal may be unstable against one.", "The values with spin–orbit coupling rest on a further run, with no atom moved. All the others leave it out. In our tests on four compounds of Pb, formation energies lay 0.12 eV per atom below measured enthalpies on average without the coupling, and 0.03 below with it.", "The hull is built from a list of measured and predicted phases of these elements, in the same method. Most of those were relaxed by a learned potential and then loosely by DFT, which in a few left the potential's cell as it was.", "Without spin–orbit coupling, which lowers free atoms of Tl, Pb, Bi and Po, the cohesive energy is too high.", "A label such as O1 counts that element's sites, in the structure's order.", "Our list of phases has no other structure of this formula, so none was compared.", "With spin–orbit coupling a gap in r²SCAN is usually too narrow, so it needn't be nearer the real one than the gap without."], "structure": {"cell": {"a": 4.672, "b": 12.466, "c": 6.929, "beta": 112.6}, "sites": [["Bi", "4e", 0.1282, 0.0645, 0.305], ["H", "4e", 0.1804, 0.6546, 0.968], ["S", "4e", 0.4027, 0.1448, 0.8736], ["O", "4e", 0.1959, 0.5845, 0.0333], ["O", "4e", 0.2103, 0.0623, 0.9299], ["O", "4e", 0.2148, 0.242, 0.8046], ["O", "4e", 0.3149, 0.6671, 0.4421], ["O", "4e", 0.4802, 0.1016, 0.7009]], "relaxed_in": "r²SCAN", "before_relaxation": {"source": "a guess, made by putting other elements into another crystal's structure, and relaxing or resizing it with learned potentials", "space_group": "P2_1/c", "cell": {"a": 4.528, "b": 12.419, "c": 7.08, "beta": 111.2}, "sites": [["Bi", "4e", 0.133, 0.0618, 0.2988], ["H", "4e", 0.1813, 0.6539, 0.9663], ["S", "4e", 0.4095, 0.1448, 0.8841], ["O", "4e", 0.1975, 0.5834, 0.029], ["O", "4e", 0.2039, 0.0624, 0.937], ["O", "4e", 0.2203, 0.2428, 0.815], ["O", "4e", 0.3124, 0.667, 0.4328], ["O", "4e", 0.4986, 0.0998, 0.7198]]}}, "values": {"formation_energy_eV_per_atom": -1.41, "energy_above_hull_meV_per_atom": 0, "cohesive_energy_eV_per_atom": 4.13, "band_gap_eV": 4.45, "gap_is_direct": false, "least_direct_gap_eV": 4.53, "density_g_per_cm3": 5.74, "volume_Å3_per_atom": 11.64, "magnetic_order": "none", "formation_energy_with_spin_orbit_eV_per_atom": -1.341, "band_gap_with_spin_orbit_eV": 3.63, "least_direct_gap_with_spin_orbit_eV": 3.63, "dimensions_of_bonding": 3, "is_polar": false, "nearest_neighbours_Å": {"H–O": 0.97, "S–O": 1.47, "Bi–O": 2.22}, "neighbours": {"Bi": "9 O at 2.22 to 2.93 Å [1 more O at 3.50 Å]", "H": "1 O at 0.97 Å, facing 1 O at 2.34 Å (O–H···O 156°)", "S": "4 O (2 at 1.47, 1 at 1.48 and 1 at 1.51 Å)", "O1": "1 H at 0.97 Å and 3 Bi (1 at 2.22, 1 at 2.38 and 1 at 2.93 Å, the nearest two 108° apart)", "O2": "1 S at 1.51 Å and 2 Bi at 2.38 and 2.77 Å", "O3 and O4": "1 S at 1.47 Å and 1 Bi at 2.45 to 2.48 Å (S–O–Bi 138 to 153°)", "O5": "1 S at 1.48 Å and 2 Bi at 2.64 and 2.77 Å"}, "shortest_distances_of_other_pairs_Å": {"Bi–Bi": 3.72}, "lowest_mixture_of_other_formulas": [{"formula": "Bi2O(SO4)2", "space_group": "P-1", "share_of_atoms": 0.812, "formation_energy_eV_per_atom": -1.482}, {"formula": "H2O", "space_group": "Cmc2_1", "share_of_atoms": 0.188, "formation_energy_eV_per_atom": -1.045, "structure_is_from": "the Materials Project"}], "energy_above_that_mixture_meV_per_atom": -10}, "notes_on_the_results": {"notes": ["Through its 9 O, Bi shares a face with 1 Bi, edges with 2 Bi, and corners with 2 Bi and 6 S. Through its 4 O, S shares corners with 6 Bi.", "The formation energy is relative to rhombohedral Bi, H₂ molecules, orthorhombic S₈ and O₂ molecules.", "The relaxed crystal is itself among the listed phases, one built by analogy with a form of GdHSO₅.", "No moments survive from a start with parallel spins.", "The band gap is indirect, from a point near k = (0.35, 0.06, −0.15) to the zone-boundary point k = (0.5, 0, 0). The least direct gap lies at a point near k = (0.47, 0, −0.05). Here k is in the reciprocal axes of the conventional cell.", "Without spin–orbit coupling, a wide gap in r²SCAN of an oxide of Bi is typically within about 10% of the measured edge of absorption."]}, "run_times": {"relaxation_and_ground_state": ["The learned potential PET-MAD, first guess at the structure, which DFT may not use (32 atoms): 12 s on 4 vCPUs (Intel Xeon).", "r²SCAN single point, 2 runs (32 atoms): 9 s (24 k-points, spin-polarised) and 12 s (108 k-points) on 16 vCPUs (Intel Xeon).", "r²SCAN single point (32 atoms, 24 k-points): 24 s on 4 vCPUs (Intel Xeon).", "r²SCAN relaxation (32 atoms, 24 k-points, 8 steps): 13 s on 16 vCPUs (Intel Xeon).", "r²SCAN single point with band energies, 3 runs (32 atoms, 24 k-points): from 13 s (bands at 31 k-points) to 22 s (bands at 80 k-points) on 16 vCPUs (Intel Xeon), summing to 50 s.", "r²SCAN+SOC single point with band energies, 2 runs (32 atoms, 24 k-points): 22 s (bands at 16 k-points) and 40 s (with a search for the band edges over many further k-points) on 16 vCPUs (Intel Xeon).", "Together these used 41 vCPU-minutes."]}}